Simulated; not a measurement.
{"formula": "CuAlSeS", "space_group": "I2_12_12_1", "property": "quasiparticle band gap", "method": {"name": "G₀W₀ from r²SCAN with the DFT code's correction for the incomplete basis, without phonons or spin–orbit coupling, but for the values that name the coupling", "program": "The DFT code, with the basis correction from", "known_error": "In our tests on 40 compounds of Cu, G₀W₀ from r²SCAN with the basis correction and the self-energy's diagonal alone missed 26 measured band gaps by 0.3 eV on average (by 14% in the median) and by 0.8 at worst, and was too wide in 6 and too narrow in 20. It lay from 0.19 eV below to 0.78 eV above the 14 measured optical gaps, which excitons can lower, and differed from them by 7% in the median. Spin–orbit coupling was included in those tests."}, "notes": ["For the gap with spin–orbit coupling, each band edge is moved as the coupling moves it in r²SCAN.", "Excitons absorb light below this gap: by some tens of meV in a covalent semiconductor, by up to several tenths of an eV in an oxide, and by 1 to 4 eV where molecular ions or separate groups, such as NO₂⁻ or VO₄³⁻, hold them."], "structure": {"cell": {"a": 5.447, "b": 5.436, "c": 10.765}, "sites": [["Cu", "4c", 0, 0.25, 0.1395], ["Al", "4c", 0, 0.25, 0.6297], ["Se", "4b", 0.25, 0.4978, 0], ["S", "4a", 0.2614, 0, 0.25]], "relaxed_in": "r²SCAN", "starting_structure": "a calculated one from the Materials Project"}, "values": {"band_gap_eV": 2.82, "gap_type": "direct", "valence_top_at": "Γ", "conduction_bottom_at": "Γ", "least_direct_gap_eV": 2.82, "numerical_error_eV": 0.26, "quasiparticle_weight_at_valence_top": 0.72, "quasiparticle_weight_at_conduction_bottom": 0.8, "gap_between_the_same_states_in_r²SCAN_eV": 1.82, "gap_between_the_same_states_with_bare_exchange_eV": 11.2, "band_gap_with_spin_orbit_eV": 2.81, "least_direct_gap_with_spin_orbit_eV": 2.81}, "ground_state": {"method": "r²SCAN", "program": "dft", "energy_above_hull_meV_per_atom": 9, "band_gap_eV": 1.82, "magnetic_order": "none"}, "notes_on_the_results": {"notes": ["On 32 k-points, with the screening and the empty bands cut off at 100 eV, G₀W₀'s gap is an unconverged 2.29 eV between the final edge states. Extrapolating the mesh, from 16 and 32 points, changes that by +0.06 eV. The DFT code's own correction for the incomplete basis, taken from two further runs on that finer mesh, one without it and one with it and with the program's own choice of bands and screening cutoff, changes it by +0.47 eV. The numerical error is about ±0.26 eV, mostly from the basis. The basis's share of that error isn't measured for this crystal, but is taken as 40% of the correction, and at least 0.25 eV.", "The compact d levels of Cu converge very slowly with the basis in GW, so where they form a band edge, the gap rests on the DFT code's correction for that basis, and may be off by a few tenths of an eV.", "Spin–orbit coupling changes r²SCAN's gap by under 0.02 eV.", "As is usual, this G₀W₀ takes only the self-energy's diagonal, and linearises the quasiparticle equation. The weights Z are from the runs without the basis correction.", "The DFT code gives the quasiparticle levels and their correction for the basis, and our own scripts extrapolate them in k-points and interpolate them onto a denser mesh of k-points."]}, "run_times": {"this_property": ["G₀W₀@r²SCAN quasiparticle energies with their ground state, 2 runs (8 atoms, 406 bands, 100 eV screening cutoff): 16 s (16 k-points) and 66 s (32 k-points) on 4 vCPUs.", "r²SCAN single point with band energies (8 atoms, 72 k-points, bands at 7 k-points): 8 s on 4 vCPUs (AMD EPYC).", "G₀W₀@r²SCAN quasiparticle energies without the basis correction, with their ground state (8 atoms, 32 k-points, 406 bands, 100 eV screening cutoff): 22 s on 4 vCPUs (Intel Xeon).", "G₀W₀@r²SCAN quasiparticle energies with the basis correction, with their ground state (8 atoms, 32 k-points, 259 bands, 101 eV screening cutoff): 21 s on 4 vCPUs (Intel Xeon).", "r²SCAN+SOC single point with band energies (8 atoms, 72 k-points, with a search for the band edges over many further k-points): 13 s on 16 vCPUs (AMD EPYC).", "Together these used 12 vCPU-minutes."]}}